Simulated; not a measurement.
{"formula": "Mn2MoGa", "space_group": "P4/mmm", "property": "plasma frequency and Fermi velocity", "method": {"name": "r²SCAN", "program": "The DFT code and BoltzTraP2 26.3.1", "known_error": "In our tests on 28 metals, its plasma frequencies missed the measured ones by 13% in the median and were mostly too high, most of all in the magnets Fe and FeSn, at 1.7 and 2.6 times the measured."}, "notes": ["BoltzTraP2 interpolated the bands from 315 irreducible k-points. The sums over the Fermi surface are at 300 K, without spin–orbit coupling. The plasma frequency is Drude's, unscreened. All electrons are taken to have one mean free path λ, which isn't calculated. Correlations that make electrons heavier are left out.", "These are the figures of the magnetic order that is given, and can change much with that order.", "The remaining notes are on the crystal's structure and ground state.", "r²SCAN can give a metal moments that are too large, or that the real one lacks, and can choose the wrong order.", "r²SCAN's large moments on Mn made several metals' volumes over 5% too large in our tests."], "caution": "The crystal's structure or ground state is in some doubt; see the notes after the results.", "structure": {"cell": {"a": 3.164, "c": 5.806}, "sites": [["Mn", "2g", 0, 0, 0.2464], ["Mo", "1c", 0.5, 0.5, 0], ["Ga", "1d", 0.5, 0.5, 0.5]], "relaxed_in": "r²SCAN", "starting_structure": "a calculated one from the Alexandria database"}, "values": {"plasma_frequency_eV": 3.76, "rms_fermi_velocity_1e5_m_per_s": 3.58, "resistivity_times_mean_free_path_1e-16_ohm_m2": 14.0, "lowest_plasma_frequency_eV": 3.65, "highest_plasma_frequency_eV": 3.97, "resistivity_times_mean_free_path_along_best_axis_1e-16_ohm_m2": 13.6, "resistivity_times_mean_free_path_along_worst_axis_1e-16_ohm_m2": 14.7, "spin_polarisation_of_current_percent": 19}, "ground_state": {"method": "r²SCAN", "program": "dft", "energy_above_hull_meV_per_atom": 119, "magnetic_order": "ferrimagnetic"}, "notes_on_the_results": {"notes": ["The plasma frequency is 3.65 eV in the ab plane and 3.97 along c, with a root mean square of 3.76.", "The resistivity times λ is 13.6 × 10⁻¹⁶ Ω m² in the ab plane and 14.7 along c, with a harmonic mean of 14.0.", "The mean plasma frequency is 2.90 eV for the majority spin and 2.39 eV for the minority spin, which add in squares. In these sums the two spins have 0.43 and 0.18 states per eV and atom, with root-mean-square velocities of 3.29 and 4.19 × 10⁵ m/s. With one relaxation time, the current's spin polarisation is 19%, in favour of the majority spin.", "The remaining notes are on the crystal's structure and ground state.", "Another structure of this formula, one built by analogy in space group Fm-3m, lies 11 meV per atom below the crystal."]}, "run_times": {"this_property": ["r²SCAN single point with band energies, 3 runs (4 atoms, 3,888 k-points, spin-polarised): from 6 s (bands at 126 k-points) to 7 s (bands at 315 k-points) on 16 vCPUs (AMD EPYC), summing to 19 s.", "BoltzTraP2, band interpolation and Boltzmann transport, 2 runs (4 atoms): 12 s (9 bands, 315 irreducible k-points) and 14 s (8 bands, 126 irreducible k-points) on 4 vCPUs (AMD EPYC).", "Together these used 6.8 vCPU-minutes."]}}